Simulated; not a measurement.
{"formula": "DyFe2Si2", "space_group": "I4/mmm", "property": "relaxed structure and formation energy", "method": {"name": "r²SCAN", "program": "our DFT code", "known_error": "On magnetic metals in our tests, it missed measured formation enthalpies by 0.08 eV per atom and volumes by 2% on average. Its competing phases and elements may have used one too. Put on one zero, their energies agreed within 0.13 meV per atom in nine of ten, but about one magnetic run in fifty ended in another state."}, "notes": ["A learned potential took the relaxation's first steps, and DFT finished it. No distortion of lower symmetry was looked for, except any that an order of spins or orbitals brings, so the crystal may be unstable against one.", "The hull is built from a list of measured and predicted phases of these elements, in the same method. Most of those were relaxed by a learned potential and then loosely by DFT, which in a few left the potential's cell as it was.", "The states at the Fermi level are averaged over about 0.1 eV.", "The formation energy is relative to hcp Dy (taken without spin, though weak 5d moments would lower it by about 20 meV per atom), ferromagnetic bcc Fe and diamond Si.", "Our list of phases has no other structure of this formula, so none was compared.", "Dy is calculated as trivalent, with its 4f electrons held in the core, so their moment and levels are left out. Its PAW file is pslibrary's, regenerated with an added f projector that was set by agreement with VASP.", "Holding 4f in the core leaves false steps in formation energy from one lanthanide to the next. The energy above the hull mostly cancels these steps. r²SCAN puts the magnetic metals Cr, Fe and Co too low in energy beside many of their compounds, so one that has been made can seem unstable, most of all where that element is among its competing phases. In our tests, the formation energies of CoSb, Co₂P, Zr₂Co, HfCo₂, FeGe, FeSi and Cr₃Si lay about 0.1 to 0.2 eV per atom above measured ones, but those of Pt's alloys with Cr or Fe (CrPt₃, FePt, FePt₃ and Fe₃Pt) lay about as far below. A frozen 4f shell overstates the lanthanides' contraction. In our r²SCAN tests against measured cells, insulators' volumes were typically 2% too large with Pr or Nd and 1 to 2% too small with Dy to Tm, against 0.5% too large with Y, La or Lu.", "r²SCAN can give a metal moments that are too large, or that the real one lacks, and can choose the wrong order."], "values": {"formation_energy_eV_per_atom": -0.589, "energy_above_hull_meV_per_atom": 0, "band_gap_eV": 0.0, "states_at_fermi_level_per_eV_per_atom": 0.27, "unenhanced_sommerfeld_coefficient_mJ_per_K2_per_mol_of_atoms": 0.64, "density_g_per_cm3": 7.07, "volume_Å3_per_atom": 15.51, "magnetic_order_without_4f_moments": "ferromagnetic", "kind_of_order_is_decided_in_this_method": true, "net_moment_without_4f_moments_μB_per_formula_unit": 5.01, "dimensions_of_bonding": 3, "is_polar": false, "nearest_neighbours_Å": {"Si–Si": 2.38, "Fe–Si": 2.39, "Dy–Si": 2.97}, "neighbours": {"Dy": "8 Si at 2.97 Å and 8 Fe at 3.24 Å", "Fe": "4 Si at 2.39 Å, 4 Fe at 2.73 Å and 4 Dy at 3.24 Å", "Si": "1 Si at 2.38 Å, 4 Fe at 2.39 Å and 4 Dy at 2.97 Å"}, "shortest_distances_of_other_pairs_Å": {"Dy–Dy": 3.86}, "lowest_mixture_of_other_formulas": [{"formula": "DyFeSi2", "space_group": "P2_1/m", "share_of_atoms": 0.533, "formation_energy_eV_per_atom": -0.638, "structure_is_by_analogy": true}, {"formula": "DyFe4Si2", "space_group": "Pnnm", "share_of_atoms": 0.467, "formation_energy_eV_per_atom": -0.397, "structure_is_from": "the Materials Project"}], "energy_above_that_mixture_meV_per_atom": -63}, "structure": {"cell": {"a": 3.855, "c": 10.438}, "sites": [["Dy", "2a", 0, 0, 0], ["Fe", "4d", 0, 0.5, 0.25], ["Si", "4e", 0, 0, 0.3859]], "relaxed_in": "r²SCAN", "before_relaxation": {"source": "a calculated one from the Materials Project", "space_group": "I4/mmm", "cell": {"a": 3.877, "c": 9.835}, "sites": [["Dy", "2a", 0, 0, 0], ["Fe", "4d", 0, 0.5, 0.25], ["Si", "4e", 0, 0, 0.3716]]}}, "run_times": {"relaxation_and_ground_state": ["The learned potential PET-OMat, first guess at the structure, which DFT may not use (5 atoms): 8 s on 4 vCPUs (Intel Xeon).", "Our DFT code, r²SCAN single point, 18 runs: from 4 s (5 atoms, 128 k-points, spin-polarised) to 18 s (10 atoms, 288 k-points, spin-polarised, light settings) on 4 vCPUs (AMD EPYC), summing to 3.2 min.", "Our DFT code, r²SCAN single point, 5 runs (spin-polarised): from 8 s (10 atoms, 288 k-points, light settings) to 16 s (10 atoms, 640 k-points) on 16 vCPUs (AMD EPYC), summing to 56 s.", "Our DFT code, r²SCAN relaxation, 2 runs (5 atoms, 512 k-points, spin-polarised, 6 steps): 12 to 13 s each on 4 vCPUs (AMD EPYC).", "Our DFT code, r²SCAN relaxation, 3 runs (10 atoms, 256 k-points, spin-polarised): from 12 s (8 steps) to 17 s (7 steps) on 16 vCPUs (AMD EPYC), summing to 42 s.", "Our DFT code, r²SCAN single point, 3 runs (spin-polarised, light settings): from 18 s (5 atoms, 576 k-points) to 20 s (10 atoms, 288 k-points) on 4 vCPUs (AMD EPYC), summing to 57 s.", "Our DFT code, r²SCAN relaxation (5 atoms, 512 k-points, spin-polarised, 6 steps): 86 s on 4 vCPUs (AMD EPYC).", "Our DFT code, r²SCAN single point with band energies (5 atoms, 1,125 k-points, bands at 284 k-points, spin-polarised): 10 s on 16 vCPUs (AMD EPYC).", "Together these used 53 vCPU-minutes."]}}